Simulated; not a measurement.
{"formula": "Pd2Ga", "space_group": "Pnma", "property": "relaxed structure and ground state", "method": {"name": "rVV10", "program": "VASP 6.6.1", "in_general": "The crystal is relaxed with density functional theory in VASP, a plane-wave PAW code, using rVV10, a nonlocal van der Waals functional, with spin. DFT starts from a learned potential's guess (PET-MAD or PET-OMat) where that lies near the starting structure, and from the starting structure too where the guess goes far. A few collinear magnetic orders are tried wherever a moment survives, and the relaxation keeps the starting symmetry unless such an order lowers it. All this is at 0 K, for perfectly ordered crystals, without zero-point energy, spin–orbit coupling or a Hubbard U. VASP gives the energies, forces and stresses, and our own optimiser moves the atoms and the cell, with the stress corrected for the finite cutoff."}, "structure": {"cell": {"a": 5.657, "b": 4.125, "c": 7.94}, "sites": [["Pd", "4c", 0.0412, 0.25, 0.2068], ["Pd", "4c", 0.1632, 0.25, 0.566], ["Ga", "4c", 0.2075, 0.25, 0.8911]], "relaxed_in": "rVV10", "starting_structure": "a measured one from the Crystallography Open Database", "before_relaxation": {"space_group": "Pnma", "cell": {"a": 5.483, "b": 4.056, "c": 7.786}, "sites": [["Pd", "4c", 0.0429, 0.25, 0.2106], ["Pd", "4c", 0.1651, 0.25, 0.5666], ["Ga", "4c", 0.2016, 0.25, 0.8932]]}}, "values": {"volume_Å3_per_atom": 15.44, "density_g_per_cm3": 10.13, "formation_energy_eV_per_atom": -0.575, "band_gap_eV": 0.0, "magnetic_order": "none"}, "measured": ["Measured at 295 K: a = 5.483 Å, b = 4.056 Å and c = 7.786 Å (Kovnir et al., Zeitschrift für Kristallographie - New Crystal Structures 223, 7, 2008; COD 8102983). The relaxed volume is 7.0% larger. In the measured cell, the relaxed fractional coordinates put every atom within 0.04 Å of its measured place."], "notes_on_the_results": {"notes": ["Relaxed Pd₂Ga: space group Pnma, 12 atoms in the primitive cell, 15.44 Å³ per atom, 10.13 g/cm³", "Neighbours: Pd1 has 5 Ga (2 at 2.61, 1 at 2.68 and 2 at 2.90 Å) and 8 Pd at 2.88 to 3.04 Å. Pd2 has 5 Ga (3 at 2.59, 1 at 2.60 and 1 at 3.10 Å) and 8 Pd at 2.88 to 3.04 Å. Ga has 10 Pd at 2.59 to 3.10 Å. The shortest Ga–Ga distance is 3.57 Å.", "Formation energy: −0.575 eV per atom, from fcc Pd (space group Fm-3m, ferromagnetic in rVV10, unlike the real metal) and α-Ga (space group Cmce).", "Magnetism: no moments. No lower state came from starting with parallel spins.", "Band gap (rVV10): none, so it is a metal. The density of states at the Fermi level, averaged over about 0.1 eV, is 0.44 per eV per atom."]}, "run_times": {"this_calculation": ["VASP, rVV10 single point, 4 runs (12 atoms): from 81 s (36 k-points, spin-polarised, light settings) to 3.5 min (240 k-points) on 16 vCPUs (AMD EPYC), summing to 8.4 min.", "The learned potential PET-OMat, finite-difference Hessian to precondition DFT's relaxation (12 atoms): 8 s on 4 vCPUs (Intel Xeon).", "VASP, rVV10 relaxation (12 atoms, 108 k-points, 3 steps): 5.0 min on 16 vCPUs (AMD EPYC).", "VASP, rVV10 single point with band energies (12 atoms, 240 k-points, bands at 138 k-points): 4.5 min on 16 vCPUs (AMD EPYC).", "Together these used 4.8 vCPU-hours."]}}